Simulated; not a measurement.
{"fragment": "Ru(cyclo[CCHCHCHCHCH])(chd)", "formula": "RuC12H13", "abbreviations": {"chd": "1,3-cyclohexadiene, C6H8"}, "face": "CsCl-type RuSi(110)", "about": "Part of a network of reactions for the thermal atomic layer deposition of RuSi on itself. The slab was cut from the crystal at rev-vdW-DF2's lattice (a = 2.931 Å), and is 6.3 Å thick, with its lowest 50% of atoms held and Ru and Si outermost. In rev-vdW-DF2 it had the lowest surface energy of 8 endings of 5 low-index faces that aren't polar, each in its smallest cell, at chemical potentials midway between those of the film's equilibria with its two neighbouring solids. In rev-vdW-DF2's tests of this slab with Cl, CO and an adatom, a finer k-mesh than the energies' moved an energy of adsorption by up to 0.03 eV (1.5%), a wider cell (where the site was the same) by 0.02 eV (1.1%), and more held layers by 0.04 eV (2.2%), where the percentages are of those energies' mean size. The film is taken to be this form of the crystal, though it may grow in another, or be amorphous.", "method": "Plane-wave PAW DFT. rev-vdW-DF2 made the structures and vibrations, from starts that learned potentials proposed, and r²SCAN+rVV10, optB88-vdW and RPBE are single points on those structures. optB88-vdW is close kin to rev-vdW-DF2, so their agreement shows little, and RPBE has no dispersion, so it binds large fragments too weakly. A star marks what is adsorbed. Each fragment is alone in its cell on a clean face, where a film that grows is crowded and rough. Energies are electronic, with no zero-point energy unless they say so. The slab is Ru56Si56, with its lowest 56 atoms held, in a cell of 1.70 nm² by 25 Å, with a dipole correction. Its k-mesh is 2×2 shifted for structures and 3×3 for energies, which are extrapolated from a Gaussian smearing of 0.2 eV. Each energy had a search for lower electronic states. rev-vdW-DF2's also tested for a magnet, and the other methods have spin only where it found one. Free molecules and solids were relaxed in rev-vdW-DF2 too, in cells and meshes of their own, and each method has one cutoff for them and the slab. Atoms count as bonded within 1.22 times the sum of their covalent radii plus 0.1 Å, and hollows of different stacking aren't told apart. Wavenumbers are with the slab held still, so by the reduced mass the stretch of a bond to one of its atoms is too low, by up to about half where that atom is much the lighter.", "search": "The learned potential PET-MAD relaxed 112 starts, which were made by docking it at random sites. It then tried 96 changes to the lowest. Another learned potential relaxed 144 more starts. DFT relaxed 4 of the proposed structures.", "known_errors": ["Against 9 binding energies of H, O and small molecules on Ru, Rh and Ir, derived from measurements, the mean absolute error was 0.33 eV (29% of the mean size) in rev-vdW-DF2, 0.49 (43%) in r²SCAN+rVV10, 0.33 (29%) in optB88-vdW and 0.29 (25%) in RPBE. In rev-vdW-DF2, all of them were too strong. RPBE's error is mostly that of NH₃ and two alkanes, which it binds too weakly or not at all. In rev-vdW-DF2, 7 differences between them of over 0.2 eV (0.61 on average) were 25% off, and 100% had the right sign. So rev-vdW-DF2 missed our pass mark (0.2 eV and 25%, with differences under 50% off and 85% right in sign). Trends between faces are barely tested. No measured case had a halogen, a precursor or a large ligand, or was on Mo or a compound.", "In all 26 whole reactions that were checked against tabulated enthalpies (of metal halides, carbonyls and RuO₄), all four methods put the way from the gaseous precursor to the film too far uphill, by a mean 1.6 to 1.9 eV a molecule (47% to 57% of the mean size). Their spread doesn't show this error, and how it's shared among the steps is unknown.", "A random 75 early fragments were searched again, about three times as hard and from another seed. In rev-vdW-DF2 that found a state over 0.1 eV lower (3% of a mean formation energy) in 6 of them, by at most 0.8 eV. The larger ones among them had had about 50 to 65 starts on PET-MAD, where later ones have 112."], "first_starts_that_became_something_else_on_PET-MAD": {"Ru([CH]1[CH][CH][C]([CH]2[CH][CH][CH][CH2][CH2]2)[CH][CH]1)*": 2, "Ru([C]1[CH][CH]2[CH][CH][CH]12)(chd)*": 1, "Ru(cyclo[CCHCHCHCHCH])(CHCHCH2CH2CHCH)*": 1}, "formation_energy_eV": {"reaction": "Ru(solid) + 12 CH4(g) → Ru(cyclo[CCHCHCHCHCH])(chd)* + 17.5 H2(g)", "rev-vdW-DF2": 11.82, "r²SCAN+rVV10": 13.31, "optB88-vdW": 11.75, "RPBE": 15.55, "range": "3.80 eV, 29% of their mean size (1.56 eV without RPBE)", "signs": "agree"}, "in_rev-vdW-DF2": {"bonded": "Ru to 2 Ru and 2 Si; C to 1 Ru (×2)", "bonds_to_the_slab_Å": {"Ru1–Si(s)": [2.34, 2.5], "Ru1–Ru(s)": [2.71, 2.99], "C16–Ru(s)": [2.24], "C17–Ru(s)": [2.38]}, "own_bonds_Å": {"Ru1–C2": 2.18, "Ru1–C4": 2.21, "C2–C4": 1.42, "Ru1–C6": 2.21, "C4–C6": 1.43, "C6–C8": 1.51, "C8–C11": 1.54, "Ru1–C14": 2.18, "C2–C14": 1.44, "C11–C14": 1.52, "Ru1–C16": 2.08, "C16–C17": 1.46, "C17–C19": 1.41, "C19–C21": 1.41, "C21–C23": 1.39, "C16–C25": 1.43, "C23–C25": 1.41}, "bader_charge_e": -0.29, "bader_charges_e": {"Ru1": 0.17, "C2": -0.1, "C4": -0.11, "C6": -0.1, "C8": 0.05, "C11": 0.06, "C14": -0.1, "C16": -0.24, "C17": -0.11, "C19": -0.05, "C21": -0.02, "C23": -0.03, "C25": -0.05}, "work_function_eV": {"clean": 5.13, "with_it": 4.32}, "d_band_centre_of_the_bonded_atoms_when_clean_eV": -1.32, "largest_move_of_a_slab_atom_Å": 0.22, "wavenumbers_cm-1": "53 59 72 74 82 110 131 146 170 192 217 232 276 299 350 375 416 420 463 523 537 587 592 620 671 714 779 788 804 809 834 866 866 890 905 915 945 957 975 986 995 1001 1013 1034 1056 1092 1120 1145 1151 1160 1215 1237 1243 1296 1309 1312 1376 1376 1403 1406 1417 1435 1449 1494 1513 2897 2913 2967 2983 3022 3034 3056 3065 3070 3072 3079 3080 3095", "poses_and_their_eV_above_it_on_the_structures_mesh": [["Ru to 2 Ru and 2 Si; C to 1 Ru (×2)", 0.0], ["Ru to 2 Ru and 2 Si; C to 1 Ru (×3)", 0.01]], "structure_Å": "Ru1 0.00 0.00 1.81; C2 0.47 1.53 3.29; H3 1.17 2.33 3.05; C4 -0.91 1.63 2.98; H5 -1.33 2.53 2.52; C6 -1.67 0.43 3.19; H7 -2.68 0.42 2.77; C8 -1.46 -0.36 4.47; H9 -1.90 -1.36 4.36; H10 -2.04 0.14 5.27; C11 0.03 -0.45 4.83; H12 0.34 -1.50 4.92; H13 0.22 0.01 5.82; C14 0.88 0.24 3.79; H15 1.96 0.06 3.85; C16 0.22 -2.05 2.13; C17 -1.01 -2.84 2.22; H18 -1.97 -2.32 2.26; C19 -0.97 -4.18 2.66; H20 -1.91 -4.72 2.80; C21 0.25 -4.79 3.02; H22 0.26 -5.83 3.34; C23 1.42 -4.04 2.99; H24 2.36 -4.49 3.30; C25 1.41 -2.69 2.57; H26 2.33 -2.12 2.64; Si(s) -1.53 -0.79 -0.01; Si(s) 1.08 1.01 -0.01; Ru(s) -1.41 1.73 -0.18; Ru(s) 0.93 -1.82 0.02; Ru(s) -1.40 -3.45 -0.06"}, "run_times": ["a search for a fragment's poses with the learned potential PET-MAD (138 atoms): 1,685 s on 16 vCPUs (AMD EPYC).", "relaxations with a learned potential, and not DFT (138 atoms): 41 s on one shared H100.", "rev-vdW-DF2 relaxation of a slab, 5 runs (112 to 138 atoms): 51 to 968 s each on 16 vCPUs (AMD EPYC).", "rev-vdW-DF2 single point on a slab, with a search for lower electronic states, 3 runs (112 to 138 atoms): 32 to 483 s each on 16 vCPUs (AMD EPYC).", "r²SCAN+rVV10 single point on a slab, with a search for lower electronic states, 2 runs (112 to 138 atoms): 186 to 232 s each on 16 vCPUs (AMD EPYC).", "optB88-vdW single point on a slab, with a search for lower electronic states, 2 runs (112 to 138 atoms): 64 to 101 s each on 16 vCPUs (AMD EPYC).", "RPBE single point on a slab, with a search for lower electronic states, 2 runs (112 to 138 atoms): 51 to 63 s each on 16 vCPUs (AMD EPYC).", "rev-vdW-DF2 force constants of an adsorbate by finite differences in the DFT code, 5 runs (138 atoms): 875 to 1,486 s each on 16 vCPUs (AMD EPYC, Intel Xeon)."]}